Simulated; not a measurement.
{"property": "capture of carriers at a defect's level", "host": "β-Si₃N₄", "formula": "Si3N4", "space_group": "P6_3/m", "defect": "Ag on a site of Si", "symbol": "Ag_Si", "level": "(-1/-2)", "series": ["Capture at the levels of Ag_Si in β-Si₃N₄", "Capture at the (-1/-2) level of Ag_Si in β-Si₃N₄, alone and with a neighbouring defect", "Capture at the (-1/-2) level of defects on a site of Si in β-Si₃N₄", "Capture at the (-1/-2) level of Ag on a cation's site, in several hosts"], "method": "Every value is calculated by DFT, and not measured, in our plane-wave PAW DFT code. Each is under its method's name: the screened hybrid HSE06; DD-r²SCAN, which is r²SCAN with a share of 1/ε∞ = 0.248 of unscreened exact exchange; the middle-range hybrid HISS; or plain r²SCAN, whose gap is too narrow. The cell has 168 sites, on r²SCAN's lattice, with one mean-value k-point and smooth cutoffs centred on 480 eV (HSE06 and HISS) and 510 eV (DD-r²SCAN and r²SCAN). Each charge's start came from a search of many sites, shapes and spins in r²SCAN and HSE06. HSE06 relaxed those starts. To find two states that a downhill path joins, one charge's structure is then given the other charge and relaxed. Each method relaxed both states at those spins, and followed each along the line through the minima, with closed shells kept unpolarised. Lower electronic states were searched for at both minima's structures, and not at the other points. The points take a looser SCF tolerance than the default, which moved a test's energy by under 0.2 meV. Where the carrier leaves its orbital on the defect, the difference of the two curves is extended as a straight line. Levels have Kumagai and Oba's correction (Phys. Rev. B 89, 195205), and count from that method's own band edges. The ions beyond the cell are added, as a second vibration that a point charge displaces, to the relaxation energies, Huang–Rhys factors, light, barriers and cross-sections. Cross-sections follow Alkauskas, Yan and Van de Walle (Phys. Rev. B 90, 075202), on each method's anharmonic curves. All take HSE06's electron–phonon coupling with the bands within 26 meV of the edge, uncorrected for the cell's charge, and a point charge's Sommerfeld factor at HSE06's harmonic mean mass. That analysis is by our own code. There is no spin–orbit coupling, dispersion term, vibrational entropy or narrowing of the gap by vibrations.", "lab_check": {"result": "This kind missed most of the marks that were set before it was compared with measurements. Only its levels passed. The figures are HSE06's, mostly for Si, Ge and GaN, and no gate oxide or silicon nitride was checked.", "levels": "Passed in HSE06 and DD-r²SCAN, and missed in the other two. 55 of 57 were found, and missed by 0.13 eV on average (10% of the gap), and by up to 0.67. DD-r²SCAN's missed by 0.13, HISS's by 0.18 and r²SCAN's by 0.28. Differences within a host missed by 0.14 eV, which is 90% of their mean size, though those over 0.2 eV had the right sign in 93% of pairs. The only three in oxides (Ga₂O₃ and ZnO) were all about 0.4 eV too shallow (34 to 71% of their depth). HSE06's gaps of GaN and AlN are 8% too narrow, and the other hybrids' 5 to 16% too wide. Oxides' gaps may be further off.", "relaxation_energies": "Missed. 20 were too large by 0.17 eV on average (53% of the measured mean), as an offset and not a factor, and the other hybrids' were larger still. In GaN about 0.07 eV of that comes from how the measured ones are defined. Changes within a host were good to 28%, and those over 0.1 eV had the right sign in 96% of pairs. Ten phonon energies were 37% too low, largely as they leave out the ions beyond the cell.", "light": "Missed. All 16 energies were too low, by 0.45 eV on average (17%; DD-r²SCAN's missed by 12% and HISS's by 11%) and by up to 1.3 in ZnO, though changes over 0.2 eV within a host all had the right sign. Ten widths in GaN were within 11% on average, but their order was unreliable.", "cross_sections": "Missed badly. 30 of 44 got a value. The 16 that release under three times their relaxation energy were off by a median factor of 10, and by up to 10⁵. The other 14 were off by a median factor of about 6,000, and by up to 10¹⁰ or more, nearly all too low, as were all 7 at attractive centres.", "barriers": "Missed. The cross-sections' own had a value for only 11, which missed by 0.02 eV on average, or as much as their size. Of the 16 classical barriers on the curves, 8 were under 0.1 eV, and the rest were 0.12 to 2.3 eV. So a high barrier or a small cross-section here doesn't show that the real capture is slow."}, "known_error": "A random sample, of 69 levels of 25 defects, was repeated in HSE06 in a cell about twice as large, at one k-point. In gaps over 2 eV the levels moved by 0.3% of the gap on average, the relaxation energies by 1.5% of their mean and the barriers by 5% of theirs. In narrower gaps those were 1.3%, 7% and 27%, the last mostly in a few cases. Cross-sections typically moved under twofold, but at worst by over 10⁵ (in Ge). By the later, fuller set of those repeats, about one in nine distances between the minima, and one in seven Huang–Rhys factors, moved by 10% or more. Searching 26 crossings in all coordinates changed their barriers by about 20% of their mean, and lowered 5 by over 0.1 eV. In a small cell, VASP's HSE06 repeated 172 sums of the two relaxation energies to 0.3% of their mean in the wider gaps, and to 0.5% in the narrower. In one more it ended in another electronic state, and was 55% higher. A barrier that rests on an extended curve is rough. Searching 47 defects again, with three times the random moves, found a state that was over 0.1 eV lower at 5 of their 154 stable charges (3%), all in oxides.", "definitions": "Q is the mass-weighted distance along the straight line from the higher charge's minimum (x = 0) to the lower's (x = 1). A charge's relaxation energy is its energy at the other's structure above its own minimum. Its phonon energy is from the cell's curvature along Q about that minimum, and its Huang–Rhys factor counts the phonons in its relaxation. A barrier on the curves is the least classical energy at which the two states meet, with the carrier at its band's edge. Tunnelling or a crossing off the line can make a real activation energy far lower, and a repulsive centre's field adds to it. Marcus's is (released − λ)²/4λ, for the mean relaxation energy λ, where the two are within twofold. A capture is inverted if it releases more than the final charge's relaxation energy. Light's energies are vertical ones, between the level and that band's edge. They're given where they lie in the gap and both charges keep the carrier on the defect, and don't show that it glows. A width is at half height, for a Gaussian. It takes one vibration along the line for all those in the cell, and so is narrower than they would give wherever soft and stiff ones both take part. A cross-section is for direct capture by many phonons alone, into one final structure, and is the coefficient over √(3kT/m), with the density-of-states mass. It leaves out capture through excited or hydrogen-like states, other vibrations, Auger capture and light, so a real one can be far larger. The carrier is taken to be in its band, though many oxides trap holes by themselves. A host's atom between the sites, with an empty site beside it, has sometimes just swung aside by about 1 Å, with its bonds whole. A small v is a vacancy.", "band_gap_eV": {"HSE06": 5.77, "DD-r²SCAN": 6.95, "HISS": 6.62, "r²SCAN": 4.99}, "level_above_valence_band_eV": {"HSE06": 1.89, "DD-r²SCAN": 2.39, "HISS": 2.21, "r²SCAN": 1.52}, "distance_between_the_minima_u½Å": {"HSE06": 1.45, "DD-r²SCAN": 1.44, "HISS": 1.45, "r²SCAN": 1.36}, "longest_move_of_an_atom_Å": {"HSE06": 0.12, "DD-r²SCAN": 0.1, "HISS": 0.1, "r²SCAN": 0.11}, "part_of_each_relaxation_energy_from_ions_beyond_the_cell_eV": 0.21, "states": [{"charge": -1, "net_spin_μB": 2, "structure_in_HSE06": "One Ag lies on a 4-fold site of Si, with 4 N at 2.02 to 2.08 Å.", "relaxation_energy_eV": {"HSE06": 0.56, "DD-r²SCAN": 0.6, "HISS": 0.62, "r²SCAN": 0.51}, "phonon_energy_meV": {"HSE06": 38, "DD-r²SCAN": 40, "HISS": 41, "r²SCAN": 37}, "Huang_Rhys_factor": {"HSE06": 11.0, "DD-r²SCAN": 11.0, "HISS": 12.0, "r²SCAN": 9.6}}, {"charge": -2, "net_spin_μB": 1, "structure_in_HSE06": "One Ag lies on a 4-fold site of Si, with 4 N at 2.04 to 2.09 Å.", "relaxation_energy_eV": {"HSE06": 0.6, "DD-r²SCAN": 0.63, "HISS": 0.66, "r²SCAN": 0.54}, "phonon_energy_meV": {"HSE06": 40, "DD-r²SCAN": 42, "HISS": 43, "r²SCAN": 40}, "Huang_Rhys_factor": {"HSE06": 11.0, "DD-r²SCAN": 12.0, "HISS": 12.0, "r²SCAN": 10.0}}], "electron_capture": {"reaction": "Ag_Si(-1) + e⁻ → Ag_Si(-2)", "centre": "repulsive", "energy_released_eV": {"HSE06": 3.88, "DD-r²SCAN": 4.56, "HISS": 4.42, "r²SCAN": 3.47}, "barrier_rests_on_an_extended_curve_in": "HSE06, DD-r²SCAN, HISS and r²SCAN", "barrier_on_the_curves_eV": {"HSE06": "over 2.5", "DD-r²SCAN": "over 2.5", "HISS": "over 2.5", "r²SCAN": "over 2.5"}, "Marcus's_barrier_eV": {"HSE06": "over 2.5", "DD-r²SCAN": "over 2.5", "HISS": "over 2.5", "r²SCAN": "over 2.5"}, "emitted_light_eV": {"HSE06": 3.28, "DD-r²SCAN": 3.93, "HISS": 3.75, "r²SCAN": 2.93}, "its_width_at_0_K_eV": {"HSE06": 0.49, "DD-r²SCAN": 0.5, "HISS": 0.51, "r²SCAN": 0.47}, "absorbed_light_that_frees_the_carrier_eV": {"HSE06": 4.44, "DD-r²SCAN": 5.15, "HISS": 5.04, "r²SCAN": 3.98}, "doubts_on_the_cross_section": "In HSE06 the capture releases over three times its relaxation energy, where one vibration gives far too little, and other routes usually take over.", "direct_multiphonon_cross_section_at_300_K_cm²": {"HSE06": "under 1e-24", "DD-r²SCAN": "under 1e-24", "HISS": "under 1e-24", "r²SCAN": "under 1e-24"}, "in_HSE06": {"coupling_eV_per_u½Å": 0.012, "coupling_taken_at": "Ag_Si(-2)", "Sommerfeld_factor_at_300_K": 0.0019}}, "hole_capture": {"reaction": "Ag_Si(-2) + h⁺ → Ag_Si(-1)", "centre": "attractive", "energy_released_eV": {"HSE06": 1.89, "DD-r²SCAN": 2.39, "HISS": 2.21, "r²SCAN": 1.52}, "barrier_rests_on_an_extended_curve_in": "HSE06, DD-r²SCAN, HISS and r²SCAN", "Marcus's_barrier_eV": {"HSE06": 0.73, "DD-r²SCAN": 1.29, "HISS": 0.95, "r²SCAN": 0.47}, "emitted_light_eV": {"HSE06": 1.32, "DD-r²SCAN": 1.8, "HISS": 1.59, "r²SCAN": 1.01}, "its_width_at_0_K_eV": {"HSE06": 0.47, "DD-r²SCAN": 0.48, "HISS": 0.49, "r²SCAN": 0.45}, "absorbed_light_that_frees_the_carrier_eV": {"HSE06": 2.49, "DD-r²SCAN": 3.03, "HISS": 2.87, "r²SCAN": 2.06}, "doubts_on_the_cross_section": "In HSE06 the capture releases over three times its relaxation energy, where one vibration gives far too little, and other routes usually take over. An attractive centre often captures much faster through its hydrogen-like states.", "direct_multiphonon_cross_section_at_300_K_cm²": {"HSE06": 1.8e-17, "DD-r²SCAN": 2.5e-20, "HISS": 7.8e-19, "r²SCAN": 7.6e-16}, "its_range_among_the_hybrids_in_decades": 2.9, "in_HSE06": {"coupling_eV_per_u½Å": 0.073, "coupling_taken_at": "Ag_Si(-1)", "Sommerfeld_factor_at_300_K": 41.0, "coefficient_at_300_K_cm³_per_s": 2.1e-10, "cross_section_cm²": {"150 K": 1.9e-17, "450 K": 2.9e-17}, "its_activation_energy_near_300_K_eV": 0.01}}, "agreement_between_methods": {"the_level_lies": {"in the gap's lower half": "HSE06, DD-r²SCAN, HISS and r²SCAN"}, "the_lower_barrier_on_the_curves_is": {"the hole's": "HSE06, DD-r²SCAN, HISS and r²SCAN"}, "the_electron's_capture_is": {"inverted": "HSE06, DD-r²SCAN, HISS and r²SCAN"}, "the_hole's_capture_is": {"inverted": "HSE06, DD-r²SCAN, HISS and r²SCAN"}, "range_of_λ_among_the_hybrids_as_percent_of_its_mean": 10}, "atoms_in_HSE06": {"orbital_that_takes_the_carrier": "By Löwdin's projections at x = 0.5 and one k-point, which can make like atoms differ, it has 30% on Ag1 (mostly d), 26% on N3 (mostly p), 12% on N1 (mostly p) and 12% on N2 (mostly p), and 2% on the half of the atoms that is furthest from the defect.", "bonds_and_near_distances_that_change_most_Å_from_-1_to_-2": ["N1–Ag1 2.019 → 2.090", "N2–Ag1 2.020 → 2.089", "N3–Si2 1.691 → 1.645", "Si3–N3 1.691 → 1.645", "N4–Ag1 2.077 → 2.039", "Si1–N1 1.662 → 1.634"], "columns": "atom | place at x = 0, in Å from the defect's middle | move to x = 1, in Å | moments at x = 0 and 1, in μB | Bader charges likewise", "nearest_atoms": ["Ag1 | 0.00 0.00 0.00 | -0.09 -0.02 0.00 | 0.65 0.43 | 0.90 0.76", "N1 | 0.80 0.50 -1.79 | 0.10 -0.06 0.00 | 0.15 0.04 | -2.12 -2.23", "N2 | 0.80 0.49 1.79 | 0.10 -0.06 0.00 | 0.15 0.04 | -2.12 -2.23", "N3 | -1.94 0.63 0.00 | -0.09 0.02 0.00 | 0.31 0.08 | -1.97 -2.18", "N4 | -0.40 -2.04 0.00 | -0.01 0.00 0.00 | 0.34 0.26 | -1.94 -2.01", "Si1 | 2.11 1.48 -1.51 | 0.02 -0.01 0.01 | 0.02 0.01 | 3.19 3.19", "Si2 | -2.61 1.08 1.48 | -0.03 -0.01 -0.02 | 0.03 0.01 | 3.19 3.19", "Si3 | -2.61 1.08 -1.48 | -0.03 -0.01 0.02 | 0.03 0.01 | 3.19 3.19"]}, "curves_in_HSE06": {"columns": "x | Q in u½Å | the cell's energy in eV above its own minimum, of Ag_Si(-1) | of Ag_Si(-2). Brackets mark a point that the curve leaves out, as one charge's electrons are changing their state there or before it, and a dash one that wasn't obtained.", "points": ["-2.66 | -3.87 | 2.597 | –", "-1.95 | -2.84 | 1.399 | –", "-1.28 | -1.86 | 0.601 | –", "-0.62 | -0.90 | 0.141 | (0.979)", "0.00 | 0.00 | 0.000 | 0.394", "0.25 | 0.36 | 0.023 | 0.223", "0.50 | 0.73 | 0.090 | 0.100", "0.75 | 1.09 | 0.203 | 0.025", "1.00 | 1.45 | 0.358 | 0.000", "1.59 | 2.32 | 0.894 | 0.142", "2.22 | 3.22 | (1.677) | 0.601", "2.86 | 4.15 | – | 1.398", "3.53 | 5.14 | – | 2.595"]}, "host_crystal": {"primitive_cell_Å": ["0.0000 0.0000 -2.9061", "3.8027 -6.5865 0.0000", "-7.6055 0.0000 0.0000"], "supercell_matrix": [[0, 2, 1], [0, 1, -1], [-4, -1, 0]], "nearest_image_Å": 13.2, "means_over_directions_in_r²SCAN": {"optical_permittivity": 4.02, "static_permittivity": 7.75, "mean_longitudinal_optical_phonon_meV": 130}, "masses_of_one_band_and_valley_in_HSE06": {"electron": {"density_of_states": 0.71, "harmonic_mean": 0.47}, "hole": {"density_of_states": 1.0, "harmonic_mean": 0.96}}}, "run_times": ["HSE06 relaxation and search for lower electronic states in our DFT code, 3 runs (168 atoms): 20 to 31 s each on one H200.", "HSE06 in our DFT code: both charges' relaxations, the points of both curves, and the searches for lower electronic states (168 atoms): 141 s on one H200.", "HSE06 relaxation of the perfect supercell, and band edges in the primitive cell, in our DFT code (168 atoms): 27 s on one H200.", "HSE06 electron–phonon couplings with the band edges in our DFT code (168 atoms): 123 s on one H200.", "DD-r²SCAN in our DFT code: both charges' relaxations, the points of both curves, and the searches for lower electronic states (168 atoms): 207 s on one H200.", "DD-r²SCAN relaxation of the perfect supercell, and band edges in the primitive cell, in our DFT code (168 atoms): 17 s on one H200.", "HISS in our DFT code: both charges' relaxations, the points of both curves, and the searches for lower electronic states (168 atoms): 202 s on one H200.", "HISS relaxation of the perfect supercell, and band edges in the primitive cell, in our DFT code (168 atoms): 37 s on one H200.", "r²SCAN in our DFT code: both charges' relaxations, the points of both curves, and the searches for lower electronic states (168 atoms): 499 s on 32 vCPUs (AMD EPYC).", "r²SCAN relaxation of the perfect supercell, and band edges in the primitive cell, in our DFT code (168 atoms): 12 s on 32 vCPUs (AMD EPYC)."]}